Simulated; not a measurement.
{"material": "amorphous SiO₂/largely crystalline HfO₂ with an oxide layer of 50% Mo and 50% Yb", "family": "dipole layers between amorphous silica and largely crystalline hafnia", "design": {"dopant": "Yb", "codopant": "Mo", "share": 50}, "added_cations_1e14_per_cm2": {"Mo": 3.63, "Yb": 3.63}, "method": "Learned potentials made this structure. NEP89 quenched the two films, and PET-MAD relaxed them, and then, with every mass set to 25 u, melted the middle of the stack at 5000 K, held it at 3200 K for 4.5 ps, cooled it to 1400 K in 9 ps and then to 100 K, and relaxed it. r²SCAN in VASP at 420 eV (PAW, Γ point, dipole correction) then relaxed it for up to 12 steps, towards 0.12 eV/Å. Atoms tagged 0 stayed where the potentials put them, and those tagged 2 moved as one body. A threshold shift is the vacuum step of a blank, which is the same stack with a layer of HfO₂, less this stack's. The learned potential is poor for open 4f shells, so it melted Lu in place of Yb, and only the DFT relaxation tells the two apart. There Yb is trivalent, with its 4f electrons held in the core, so their levels are left out of the gap. Our DFT code has no PAW file of Eu, Gd or Yb with 4f in the core, so VASP calculated these cells. The undoped ones are our DFT code's.", "check_against_measurements": "This method missed its check: for six elements, differences between mean shifts were 0.32 V off, where 0.25 was allowed and predicting no change gives 0.44. That supports a large change's direction, and not its size. The other quantities are unchecked. No measured shift was compared for Mo. No measured shift was compared for Yb.", "limits": "There is no silicon channel, gate metal or fixed charge, and the layer was put at the interface by hand. The potentials have no explicit long-range electrostatics. PET-MAD's energies favour large dipoles more than r²SCAN's do, so it probably exaggerates differences between layers. The slab's free faces can set its gap. The melt's height is fixed by an assumed volume for each oxide, which the added thickness mostly repeats.", "note": "This is one small glass. Its step scatters from glass to glass by 0.6 to 1.2 V, depending on the layer, so only the mean of many is a prediction. A state's shares are of its weight inside VASP's PAW spheres, and another division would give other shares.", "zero_of_the_shifts": "The blank only adds HfO₂ to HfO₂, which should shift nothing, yet its vacuum step lies 0.26 ± 0.05 V from that of the stack with no layer, for an unknown cause. So the zero of these shifts is unsure by about that much, and those from the blank were mostly more negative than the measured ones. This layer's mean shift is negative from the blank and positive from the stack with no layer, so the calculation doesn't show which way it moves a threshold.", "threshold_shift_of_all_cells_V": {"mean": -0.118, "standard_error": 0.078, "cells": 128, "mean_from_the_stack_with_no_layer": 0.147}, "r2SCAN": {"vacuum_step_hafnia_less_silica_eV": -0.542, "slab_gap_eV": 1.823, "highest_filled_state_shares": {"O": 0.93, "Si": 0.0, "Hf": 0.07, "Yb": 0.0, "Mo": 0.0}, "lowest_empty_state_shares": {"O": 0.24, "Si": 0.01, "Hf": 0.02, "Yb": 0.04, "Mo": 0.7}, "threshold_shift_V": -0.881, "largest_force_left_eV_per_angstrom": 0.309, "dopants": {"Mo": {"effective_coordination_number": 4.33, "oxygen_bond_angstrom": 1.808, "share_of_its_oxygens_on_Si": 0.22, "share_of_its_oxygens_on_Hf": 0.28}, "Yb": {"effective_coordination_number": 5.02, "oxygen_bond_angstrom": 2.197, "share_of_its_oxygens_on_Si": 0.32, "share_of_its_oxygens_on_Hf": 0.42}}, "Si_O_Si_bridges": 44, "oxygens_on_one_Si": 8, "O_O_bonds": 0}, "structure_from_the_learned_potentials": {"cell_angstrom": [10.5, 10.5, 30.0], "elements": "O O Si O O O O O O Si Si O Si Si Si O O O Si O O O Si O O O Si Si O O Si O O O Si O Si O O Si O O O O O Si O Si O Si Si O O Si Si Si O O O O O Si O O O O Si Si O O O O Hf Hf O Hf O O Hf O Hf O O Hf Hf O Hf O Hf O O O O O O Hf O O O O O Hf O Hf O O Hf Hf O O Hf O O O O O O O O O Hf O O O O Hf O O Hf Hf Hf O O Hf O Hf Hf O O O O O Hf O O O O O O Yb O Yb O O O O O O O Yb O O Yb O O Mo Mo Mo Mo O", "tags": "10000100011111010100010000011110100100011101110110011100100100010010101011121212111122212122221111112211112121212221212212112212111122222222112211111111111111111111111111", "positions_angstrom": [[5.487, 4.397, 10.201], [2.27, 1.735, 8.392], [4.449, 5.534, 6.194], [8.019, 7.15, 5.202], [8.524, 3.012, 6.426], [0.055, 4.877, 10.526], [5.318, 6.712, 5.453], [0.569, 9.319, 8.642], [6.514, 10.289, 7.692], [2.705, 0.731, 9.61], [3.165, 5.951, 11.257], [5.811, 8.613, 9.734], [0.683, 1.614, 11.625], [1.211, 10.359, 13.842], [6.81, 8.898, 8.509], [7.529, 1.68, 13.748], [5.598, 1.404, 5.829], [8.329, 9.043, 9.131], [6.651, 0.181, 6.094], [6.735, 7.722, 7.399], [9.37, 0.597, 7.845], [2.56, 0.271, 13.043], [8.494, 4.187, 7.539], [1.124, 5.967, 8.317], [9.398, 8.479, 6.892], [2.342, 7.92, 7.17], [1.857, 1.486, 6.804], [9.517, 3.67, 10.188], [3.819, 1.131, 10.728], [1.777, 6.82, 10.918], [6.047, 2.249, 13.67], [7.057, 4.287, 8.239], [3.58, 1.98, 17.146], [2.818, 5.676, 6.1], [5.484, 4.293, 8.584], [1.611, 2.826, 12.196], [4.62, 2.615, 6.327], [8.17, 0.663, 5.657], [8.886, 5.684, 7.122], [5.298, 8.267, 11.224], [2.798, 4.882, 10.038], [10.022, 4.69, 18.742], [1.88, 10.378, 6.572], [0.916, 8.809, 14.049], [9.93, 2.294, 10.894], [1.327, 5.622, 9.86], [4.791, 5.529, 7.789], [2.052, 3.964, 13.274], [4.317, 9.372, 11.823], [1.972, 9.331, 7.805], [1.638, 6.504, 6.851], [8.035, 3.91, 10.745], [0.068, 0.737, 12.887], [6.62, 4.343, 11.376], [9.27, 1.555, 6.522], [6.573, 7.714, 5.78], [4.482, 6.858, 11.218], [0.367, 1.914, 6.245], [4.869, 4.063, 5.594], [5.004, 1.134, 13.127], [4.868, 2.918, 7.928], [9.285, 6.987, 6.24], [3.149, 9.836, 8.797], [6.97, 5.785, 12.035], [9.59, 3.572, 8.567], [6.321, 9.27, 5.307], [3.938, 0.387, 12.206], [9.541, 9.507, 8.148], [1.378, 0.632, 10.56], [3.066, 2.214, 6.007], [3.008, 5.127, 12.634], [0.346, 6.641, 5.849], [5.19, 4.414, 20.748], [8.51, 4.779, 20.461], [10.366, 0.581, 21.082], [3.153, 0.75, 23.261], [4.706, 2.815, 19.669], [8.403, 9.842, 22.782], [4.846, 9.671, 20.69], [6.652, 7.437, 24.796], [10.287, 1.912, 19.579], [5.626, 2.872, 15.142], [1.627, 6.12, 19.078], [6.564, 1.648, 19.641], [10.152, 5.998, 23.272], [3.149, 4.624, 24.746], [8.406, 3.333, 24.369], [1.465, 8.604, 16.954], [4.904, 8.585, 24.366], [3.07, 3.176, 14.309], [1.404, 7.114, 22.98], [4.901, 1.868, 22.976], [4.903, 7.116, 22.978], [3.151, 9.874, 24.729], [7.065, 7.362, 17.021], [6.611, 6.637, 18.81], [1.8, 2.978, 19.706], [3.142, 0.564, 21.043], [0.067, 2.132, 17.489], [8.922, 0.001, 15.84], [10.151, 7.436, 24.795], [3.153, 5.997, 23.272], [3.057, 8.521, 20.653], [1.2, 4.7, 20.602], [6.482, 0.418, 21.127], [9.98, 3.366, 20.882], [6.652, 6.0, 23.27], [3.19, 1.572, 19.187], [10.157, 2.183, 24.789], [4.892, 0.361, 19.074], [8.403, 8.588, 24.367], [6.961, 3.284, 20.735], [8.408, 4.592, 22.79], [1.407, 1.868, 22.97], [1.398, 9.84, 22.782], [8.406, 1.52, 19.015], [6.655, 9.88, 24.738], [5.468, 8.02, 19.824], [4.908, 9.841, 22.783], [10.158, 4.626, 24.747], [1.325, 9.724, 20.676], [3.153, 2.18, 24.796], [6.704, 5.78, 21.052], [8.882, 3.555, 15.766], [4.898, 4.59, 22.79], [4.902, 3.333, 24.371], [10.16, 5.874, 21.172], [6.653, 4.627, 24.74], [10.46, 4.084, 16.882], [3.418, 6.918, 19.509], [10.237, 6.991, 18.466], [3.173, 5.496, 21.099], [8.401, 7.117, 22.978], [10.155, 0.749, 23.263], [6.653, 2.186, 24.792], [1.403, 8.584, 24.367], [6.653, 0.751, 23.264], [3.155, 7.434, 24.798], [10.152, 9.878, 24.738], [8.404, 1.868, 22.976], [0.361, 8.405, 19.695], [8.498, 6.72, 19.425], [1.406, 3.332, 24.368], [1.403, 4.588, 22.787], [3.824, 9.381, 15.422], [6.803, 5.922, 14.656], [7.448, 8.49, 14.672], [0.967, 0.718, 15.204], [1.432, 0.403, 18.942], [0.546, 6.72, 14.518], [9.144, 6.849, 13.341], [0.253, 10.411, 17.043], [6.612, 10.026, 17.102], [3.968, 7.518, 17.61], [9.298, 8.672, 17.502], [6.028, 3.445, 12.553], [4.663, 4.664, 16.614], [7.198, 4.711, 18.301], [4.846, 5.56, 19.158], [6.896, 4.398, 16.192], [10.377, 6.165, 16.5], [0.811, 4.612, 14.058], [9.313, 1.674, 14.667], [6.562, 8.231, 12.246], [2.033, 4.08, 16.568], [3.599, 3.402, 16.07], [7.783, 9.031, 16.412], [7.414, 6.999, 13.396], [3.021, 8.104, 16.194], [2.662, 6.77, 15.084]]}, "structure_after_r2SCAN": {"cell_angstrom": [10.5, 10.5, 30.0], "elements": "O O Si O O O O O O Si Si O Si Si Si O O O Si O O O Si O O O Si Si O O Si O O O Si O Si O O Si O O O O O Si O Si O Si Si O O Si Si Si O O O O O Si O O O O Si Si O O O O Hf Hf O Hf O O Hf O Hf O O Hf Hf O Hf O Hf O O O O O O Hf O O O O O Hf O Hf O O Hf Hf O O Hf O O O O O O O O O Hf O O O O Hf O O Hf Hf Hf O O Hf O Hf Hf O O O O O Hf O O O O O O Yb O Yb O O O O O O O Yb O O Yb O O Mo Mo Mo Mo O", "tags": "10000100011111010100010000011110100100011101110110011100100100010010101011121212111122212122221111112211112121212221212212112212111122222222112211111111111111111111111111", "positions_angstrom": [[5.519, 4.397, 10.196], [2.27, 1.735, 8.392], [4.449, 5.534, 6.194], [8.019, 7.15, 5.202], [8.524, 3.012, 6.426], [0.052, 4.925, 10.527], [5.318, 6.712, 5.453], [0.569, 9.319, 8.642], [6.514, 10.289, 7.692], [2.806, 0.747, 9.596], [3.114, 6.069, 11.306], [5.818, 8.549, 9.719], [0.829, 1.638, 11.616], [1.456, 10.356, 13.741], [6.81, 8.898, 8.509], [7.865, 1.773, 13.596], [5.598, 1.404, 5.829], [8.328, 9.048, 9.13], [6.651, 0.181, 6.094], [6.735, 7.722, 7.399], [9.37, 0.597, 7.845], [2.806, 0.401, 13.023], [8.494, 4.187, 7.539], [1.124, 5.967, 8.317], [9.398, 8.479, 6.892], [2.342, 7.92, 7.17], [1.857, 1.486, 6.804], [9.572, 3.664, 10.181], [3.983, 1.144, 10.653], [1.769, 6.95, 10.841], [6.356, 2.285, 13.574], [7.057, 4.287, 8.239], [4.052, 1.921, 16.941], [2.818, 5.676, 6.1], [5.484, 4.293, 8.584], [1.735, 2.858, 12.211], [4.62, 2.615, 6.327], [8.17, 0.663, 5.657], [8.886, 5.684, 7.122], [5.399, 8.245, 11.257], [2.798, 4.94, 10.127], [10.586, 4.713, 18.486], [1.88, 10.378, 6.572], [1.228, 8.781, 13.833], [10.108, 2.316, 10.848], [1.326, 5.672, 9.868], [4.791, 5.529, 7.789], [2.206, 3.894, 13.362], [4.456, 9.397, 11.813], [1.972, 9.331, 7.805], [1.638, 6.504, 6.851], [8.076, 3.772, 10.716], [0.257, 0.728, 12.856], [6.714, 4.383, 11.316], [9.27, 1.555, 6.522], [6.573, 7.714, 5.78], [4.495, 6.871, 11.339], [0.367, 1.914, 6.245], [4.869, 4.063, 5.594], [5.33, 1.159, 12.994], [4.868, 2.918, 7.928], [9.285, 6.987, 6.24], [3.149, 9.836, 8.797], [7.181, 5.854, 11.797], [9.59, 3.572, 8.567], [6.321, 9.27, 5.307], [4.174, 0.441, 12.156], [9.541, 9.507, 8.148], [1.529, 0.629, 10.588], [3.066, 2.214, 6.007], [2.693, 5.35, 12.718], [0.346, 6.641, 5.849], [5.741, 4.396, 20.515], [9.046, 4.746, 20.226], [10.926, 0.59, 20.843], [3.706, 0.731, 23.007], [5.236, 2.826, 19.431], [8.956, 9.823, 22.528], [5.38, 9.694, 20.457], [7.205, 7.418, 24.542], [10.839, 1.922, 19.354], [6.0, 2.87, 15.077], [2.185, 6.118, 18.87], [7.111, 1.66, 19.422], [10.706, 5.979, 23.018], [3.702, 4.604, 24.492], [8.959, 3.314, 24.115], [1.996, 8.768, 16.679], [5.457, 8.566, 24.112], [3.486, 3.265, 14.153], [1.957, 7.095, 22.726], [5.455, 1.849, 22.721], [5.456, 7.097, 22.724], [3.704, 9.855, 24.475], [7.617, 7.056, 16.794], [7.167, 6.65, 18.729], [2.346, 2.963, 19.5], [3.673, 0.561, 20.807], [0.516, 2.161, 17.244], [9.183, -0.049, 15.796], [10.704, 7.417, 24.541], [3.706, 5.978, 23.018], [3.601, 8.548, 20.388], [1.756, 4.689, 20.37], [7.022, 0.417, 20.887], [10.523, 3.368, 20.625], [7.205, 5.981, 23.015], [3.723, 1.568, 18.964], [10.71, 2.164, 24.535], [5.428, 0.386, 18.859], [8.956, 8.568, 24.113], [7.488, 3.25, 20.552], [8.961, 4.573, 22.535], [1.96, 1.848, 22.716], [1.952, 9.82, 22.528], [8.958, 1.46, 18.805], [7.208, 9.86, 24.484], [6.025, 8.052, 19.619], [5.461, 9.821, 22.529], [10.711, 4.607, 24.492], [1.868, 9.735, 20.422], [3.706, 2.161, 24.542], [7.248, 5.767, 20.83], [9.172, 3.564, 15.716], [5.452, 4.571, 22.536], [5.455, 3.314, 24.116], [10.725, 5.854, 20.918], [7.206, 4.607, 24.486], [10.932, 4.088, 16.582], [3.951, 6.924, 19.299], [10.784, 6.913, 18.286], [3.721, 5.497, 20.87], [8.955, 7.098, 22.724], [10.708, 0.729, 23.008], [7.206, 2.167, 24.538], [1.956, 8.564, 24.113], [7.206, 0.732, 23.01], [3.708, 7.415, 24.544], [10.705, 9.858, 24.483], [8.957, 1.848, 22.722], [0.933, 8.457, 19.354], [9.059, 6.719, 19.258], [1.959, 3.313, 24.114], [1.956, 4.569, 22.533], [4.415, 9.311, 15.136], [7.109, 5.858, 14.437], [7.789, 8.42, 14.527], [1.192, 0.644, 15.126], [1.946, 0.436, 18.711], [0.98, 6.699, 14.3], [9.473, 6.762, 13.18], [0.609, 10.361, 16.993], [7.033, 9.675, 17.183], [4.442, 7.551, 17.419], [9.784, 8.541, 17.274], [6.165, 3.559, 12.564], [5.138, 4.647, 16.59], [7.738, 4.661, 18.295], [5.402, 5.604, 18.975], [7.322, 4.522, 16.175], [10.882, 6.197, 16.297], [0.992, 4.318, 14.354], [9.57, 1.674, 14.684], [6.711, 8.224, 12.209], [2.536, 4.07, 16.481], [4.093, 3.403, 15.949], [8.215, 8.858, 16.289], [7.728, 6.975, 13.24], [3.517, 8.138, 15.984], [3.059, 6.774, 14.939]]}, "run_times": ["melt and quench of 2 cells with the learned potential PET-MAD, 64 runs (170 atoms): 2,215 to 4,688 s each on 4 vCPUs (AMD EPYC, Intel Xeon).", "r²SCAN relaxation in VASP, 128 runs (170 atoms): 1,305 to 7,396 s each on 16 vCPUs (AMD EPYC, Intel Xeon).", "HSE06 single point in VASP, 4 runs (170 atoms): 1,923 to 3,424 s each on 16 vCPUs (AMD EPYC, Intel Xeon)."]}